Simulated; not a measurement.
{"material": "amorphous SiO₂/largely crystalline HfO₂ with an oxide layer of 50% In and 50% Nb, at 10.9×10¹⁴ cations/cm²", "family": "thinner and thicker dipole layers between amorphous silica and largely crystalline hafnia", "design": {"dopant": "Nb", "codopant": "In", "share": 50, "cations": 12}, "added_cations_1e14_per_cm2": {"In": 5.44, "Nb": 5.44}, "method": "Learned potentials made this structure. NEP89 quenched the two films, and PET-MAD relaxed them, and then, with every mass set to 25 u, melted the middle of the stack at 5000 K, held it at 3200 K for 4.5 ps, cooled it to 1400 K in 9 ps and then to 100 K, and relaxed it. r²SCAN at 500 eV (PAW, Γ point, dipole correction) then relaxed it for up to 12 steps, towards 0.12 eV/Å. Atoms tagged 0 stayed where the potentials put them, and those tagged 2 moved as one body. The undoped stacks' and crystalline oxides' values were calculated beforehand in the DFT code, with the same PAW files. A threshold shift is the vacuum step of a blank, which is the same stack with a layer of HfO₂, less this stack's. The blank's layer has as many cations as this one. What HSE06 adds to the blank is taken from a blank with eight. No cell was tested for whether bonds still join the silica to the hafnia.", "check_against_measurements": "At this dose the method failed its check. With La, Al and Y, mean shifts from the blank were 0.37 V off, where predicting no shift gives 0.29, though the three came out in the measured order. From the stack with no layer, which wasn't the check's zero, they were 0.20 V off. The measured values were interpolated or scaled from other doses, and the other elements and quantities are unchecked at this one. No measured shift was compared for In. No measured shift was compared for Nb.", "limits": "There is no silicon channel, gate metal or fixed charge, and the layer was put at the interface by hand. The potentials have no explicit long-range electrostatics. PET-MAD's energies favour large dipoles more than r²SCAN's do, so it probably exaggerates differences between layers. The slab's free faces can set its gap. The melt's height is fixed by an assumed volume for each oxide, which the added thickness mostly repeats.", "note": "This is one small glass. Its step scatters from glass to glass by 0.6 to 1.2 V, depending on the layer, so only the mean of many is a prediction. A state's shares are as the DFT code divides it among the atoms, and another division would give other shares.", "zero_of_the_shifts": "The blank only adds HfO₂ to HfO₂, which should shift nothing, yet its vacuum step lies 0.41 ± 0.05 V from that of the stack with no layer, for an unknown cause. So the zero of these shifts is unsure by about that much, and those from the blank were mostly more negative than the measured ones. This layer's mean shift is negative from the blank and positive from the stack with no layer, so the calculation doesn't show which way it moves a threshold.", "threshold_shift_of_all_cells_V": {"mean": -0.185, "standard_error": 0.071, "cells": 127, "mean_from_the_stack_with_no_layer": 0.226}, "r2SCAN": {"vacuum_step_hafnia_less_silica_eV": -1.236, "slab_gap_eV": 2.704, "highest_filled_state_shares": {"Si": 0.0, "O": 0.94, "Hf": 0.0, "In": 0.04, "Nb": 0.01}, "lowest_empty_state_shares": {"Si": 0.0, "O": 0.31, "Hf": 0.02, "In": 0.01, "Nb": 0.66}, "threshold_shift_V": -0.561, "largest_force_left_eV_per_angstrom": 0.164, "dopants": {"In": {"effective_coordination_number": 4.5, "oxygen_bond_angstrom": 2.109, "share_of_its_oxygens_on_Si": 0.24, "share_of_its_oxygens_on_Hf": 0.43}, "Nb": {"effective_coordination_number": 4.28, "oxygen_bond_angstrom": 1.907, "share_of_its_oxygens_on_Si": 0.12, "share_of_its_oxygens_on_Hf": 0.54}}, "Si_O_Si_bridges": 45, "oxygens_on_one_Si": 6, "O_O_bonds": 0}, "structure_from_the_learned_potentials": {"cell_angstrom": [10.5, 10.5, 31.0], "elements": "Si O Si O O O O Si Si Si O Si Si O O O O O Si O O O Si Si O O Si O O Si Si O Si O O O O O Si O O Si O O O O O Si Si O O O O Si Si O O O O O O Si Si O O O O Si O Si O O O Hf Hf O Hf Hf O Hf Hf O O O O O O O O O Hf Hf Hf O O O O O O O Hf Hf Hf Hf O O O O Hf O O O Hf O O Hf O O O O O Hf O O O O O Hf O O O O Hf O Hf Hf Hf Hf O O O O O Hf O O O In O O Nb In O O In O Nb O Nb O O O O O In O Nb O O O In O O O O Nb O In Nb O", "tags": "111110010000110110011101010101100001001110000101001011000001110010111011222111211211211111222111121211121212111112122212112122121112111112111221111111111111111111111111111111111111", "positions_angstrom": [[6.391, 6.886, 9.587], [8.577, 1.78, 11.73], [1.238, 3.66, 10.507], [5.104, 9.58, 10.96], [7.173, 0.288, 9.749], [4.228, 0.771, 5.99], [3.615, 0.023, 8.344], [10.309, 6.294, 10.155], [8.544, 1.323, 6.106], [1.654, 8.799, 6.61], [7.317, 7.693, 6.087], [6.32, 3.353, 6.142], [7.76, 5.681, 11.705], [6.809, 3.028, 10.242], [10.498, 6.438, 8.531], [3.119, 6.228, 10.792], [0.757, 5.147, 10.864], [3.289, 8.769, 6.441], [4.272, 9.977, 6.959], [6.366, 5.97, 10.928], [6.776, 4.009, 15.669], [8.832, 5.72, 10.489], [1.027, 1.058, 5.821], [5.604, 3.078, 9.148], [3.034, 5.487, 8.007], [4.534, 1.984, 9.65], [7.544, 6.204, 6.729], [8.081, 6.862, 12.771], [8.376, 9.32, 7.97], [4.222, 10.043, 12.241], [7.314, 2.753, 11.756], [3.107, 3.1, 7.116], [0.102, 6.146, 6.951], [7.594, 2.522, 5.557], [7.888, 10.376, 5.69], [0.311, 2.524, 11.144], [9.104, 5.886, 6.422], [1.35, 9.315, 8.152], [3.29, 1.826, 10.645], [9.793, 0.316, 9.873], [2.454, 1.348, 14.282], [2.081, 4.222, 7.651], [1.308, 1.248, 7.426], [0.946, 4.78, 6.644], [2.177, 1.953, 5.043], [2.731, 3.301, 11.036], [8.712, 1.345, 7.75], [6.68, 9.611, 10.729], [7.343, 9.203, 6.69], [6.665, 4.953, 6.149], [3.701, 1.038, 11.962], [1.139, 9.95, 5.563], [7.161, 8.226, 10.102], [3.884, 5.819, 9.385], [8.544, 0.18, 8.874], [5.803, 9.532, 7.082], [6.145, 2.661, 7.62], [0.892, 7.412, 6.301], [7.179, 6.339, 8.308], [7.646, 4.211, 12.406], [1.272, 3.601, 8.901], [9.97, 1.169, 11.263], [2.012, 0.276, 8.538], [4.918, 3.121, 5.305], [0.124, 7.622, 11.016], [10.025, 1.533, 5.461], [2.046, 0.947, 9.998], [6.686, 0.347, 13.361], [4.881, 4.512, 9.326], [3.613, 2.255, 5.816], [4.858, 7.105, 9.12], [7.627, 0.339, 14.648], [2.07, 9.589, 24.108], [9.076, 7.917, 25.239], [0.337, 5.481, 23.63], [0.369, 8.816, 21.661], [9.11, 2.558, 22.977], [3.814, 0.229, 20.904], [9.086, 4.491, 24.136], [4.454, 4.806, 20.3], [5.488, 7.731, 21.422], [7.327, 6.672, 25.366], [8.71, 3.708, 20.535], [7.411, 0.979, 22.85], [5.574, 1.525, 24.813], [0.29, 6.271, 21.702], [7.231, 8.71, 21.793], [8.347, 3.984, 18.088], [8.71, 6.809, 19.596], [2.1, 1.544, 20.933], [3.817, 0.19, 24.646], [7.318, 0.189, 24.657], [5.574, 7.926, 25.232], [4.254, 9.389, 17.359], [5.515, 1.215, 21.352], [2.005, 1.092, 17.17], [2.832, 4.033, 19.472], [3.829, 9.112, 25.949], [0.214, 1.524, 19.173], [9.077, 1.521, 24.829], [8.819, 2.258, 19.094], [2.124, 2.184, 18.898], [7.269, 0.139, 20.986], [3.837, 5.484, 23.629], [7.368, 3.454, 22.922], [2.076, 1.525, 24.811], [5.642, 6.466, 19.89], [2.065, 7.018, 23.432], [7.466, 5.014, 19.798], [3.615, 0.994, 22.831], [0.062, 3.163, 15.232], [2.018, 8.39, 15.881], [2.078, 2.556, 23.021], [5.587, 4.498, 24.126], [1.395, 3.652, 17.581], [0.316, 0.187, 24.656], [5.567, 7.018, 23.426], [3.826, 6.67, 25.369], [0.073, 0.319, 15.21], [0.322, 9.107, 25.957], [5.563, 9.585, 19.947], [0.319, 0.202, 20.828], [7.316, 9.11, 25.957], [3.696, 8.771, 21.573], [2.086, 4.495, 24.127], [0.327, 6.666, 25.375], [9.05, 1.266, 21.066], [7.342, 5.482, 23.628], [0.364, 3.52, 22.586], [8.95, 9.383, 20.034], [5.538, 4.276, 18.404], [5.576, 9.59, 24.097], [1.81, 2.478, 15.698], [3.777, 6.183, 21.68], [0.307, 7.043, 15.112], [9.073, 7.631, 21.45], [5.612, 2.588, 22.922], [2.073, 7.921, 25.237], [7.437, 9.823, 12.205], [7.143, 1.147, 19.21], [5.706, 1.501, 16.933], [9.08, 7.014, 23.431], [9.07, 9.585, 24.111], [1.922, 7.523, 21.359], [8.859, 1.43, 17.038], [3.443, 6.043, 17.079], [5.873, 7.902, 15.216], [9.436, 8.55, 12.527], [0.414, 0.957, 22.778], [3.649, 6.896, 13.66], [5.528, 0.018, 18.125], [4.009, 7.636, 15.75], [6.016, 3.911, 20.92], [10.411, 0.024, 12.318], [8.922, 3.954, 16.074], [5.225, 10.148, 13.524], [1.985, 5.496, 18.011], [0.886, 8.257, 13.474], [2.311, 6.972, 12.513], [7.888, 6.973, 17.169], [1.894, 9.738, 19.669], [9.226, 5.773, 15.111], [0.648, 6.285, 17.007], [3.802, 3.603, 22.377], [1.514, 10.229, 13.681], [3.995, 1.117, 19.037], [8.492, 8.272, 18.242], [2.041, 6.684, 19.514], [7.191, 9.55, 17.58], [1.251, 5.918, 13.666], [7.554, 6.959, 14.969], [9.172, 8.45, 14.758], [2.94, 9.094, 12.407], [3.72, 3.395, 16.062], [6.371, 1.831, 12.736], [5.431, 3.383, 16.76], [9.916, 9.096, 17.3], [2.011, 9.536, 17.6], [9.02, 10.448, 15.968], [7.524, 6.079, 21.685]]}, "structure_after_r2SCAN": {"cell_angstrom": [10.5, 10.5, 31.0], "elements": "Si O Si O O O O Si Si Si O Si Si O O O O O Si O O O Si Si O O Si O O Si Si O Si O O O O O Si O O Si O O O O O Si Si O O O O Si Si O O O O O O Si Si O O O O Si O Si O O O Hf Hf O Hf Hf O Hf Hf O O O O O O O O O Hf Hf Hf O O O O O O O Hf Hf Hf Hf O O O O Hf O O O Hf O O Hf O O O O O Hf O O O O O Hf O O O O Hf O Hf Hf Hf Hf O O O O O Hf O O O In O O Nb In O O In O Nb O Nb O O O O O In O Nb O O O In O O O O Nb O In Nb O", "tags": "111110010000110110011101010101100001001110000101001011000001110010111011222111211211211111222111121211121212111112122212112122121112111112111221111111111111111111111111111111111111", "positions_angstrom": [[6.401, 6.856, 9.597], [8.584, 1.695, 11.717], [1.233, 3.695, 10.547], [5.167, 9.537, 10.952], [7.181, 0.257, 9.752], [4.228, 0.771, 5.99], [3.615, 0.023, 8.344], [10.231, 6.267, 10.135], [8.544, 1.323, 6.106], [1.654, 8.799, 6.61], [7.317, 7.693, 6.087], [6.32, 3.353, 6.142], [7.768, 5.54, 11.672], [6.769, 2.921, 10.242], [10.498, 6.438, 8.531], [3.181, 6.137, 10.788], [0.772, 5.205, 10.894], [3.289, 8.769, 6.441], [4.272, 9.977, 6.959], [6.38, 5.926, 10.923], [7.309, 4.073, 15.327], [8.823, 5.506, 10.436], [1.027, 1.058, 5.821], [5.59, 3.052, 9.134], [3.034, 5.487, 8.007], [4.456, 2.018, 9.602], [7.544, 6.204, 6.729], [8.162, 6.632, 12.789], [8.376, 9.32, 7.97], [4.302, 9.996, 12.239], [7.303, 2.634, 11.742], [3.107, 3.1, 7.116], [0.102, 6.146, 6.951], [7.594, 2.522, 5.557], [7.888, 10.376, 5.69], [0.268, 2.555, 11.127], [9.104, 5.886, 6.422], [1.35, 9.315, 8.152], [3.272, 1.808, 10.652], [9.814, 0.324, 9.839], [2.768, 0.97, 14.248], [2.081, 4.222, 7.651], [1.308, 1.248, 7.426], [0.946, 4.78, 6.644], [2.177, 1.953, 5.043], [2.696, 3.256, 11.126], [8.712, 1.345, 7.75], [6.734, 9.549, 10.713], [7.343, 9.203, 6.69], [6.665, 4.953, 6.149], [3.772, 0.976, 11.909], [1.139, 9.95, 5.563], [7.211, 8.169, 10.095], [3.916, 5.798, 9.359], [8.544, 0.18, 8.874], [5.803, 9.532, 7.082], [6.145, 2.661, 7.62], [0.892, 7.412, 6.301], [7.179, 6.339, 8.308], [7.598, 4.087, 12.385], [1.316, 3.624, 8.939], [10.004, 1.143, 11.243], [2.012, 0.276, 8.538], [4.918, 3.121, 5.305], [-0.166, 7.684, 10.856], [10.025, 1.533, 5.461], [2.026, 0.933, 10.009], [6.774, 0.214, 13.345], [4.927, 4.512, 9.283], [3.613, 2.255, 5.816], [4.872, 7.101, 9.127], [7.793, 0.23, 14.57], [2.579, 9.171, 23.93], [9.585, 7.5, 25.06], [0.846, 5.063, 23.452], [0.947, 8.497, 21.324], [9.594, 2.174, 22.825], [4.296, -0.069, 20.688], [9.595, 4.074, 23.957], [4.983, 4.774, 19.734], [6.016, 7.405, 21.29], [7.836, 6.255, 25.188], [9.315, 3.581, 20.24], [7.916, 0.601, 22.695], [6.083, 1.107, 24.634], [0.807, 5.928, 21.548], [7.729, 8.449, 21.591], [8.71, 3.739, 17.819], [9.353, 6.618, 19.497], [2.59, 1.311, 20.802], [4.326, -0.228, 24.467], [7.827, -0.229, 24.478], [6.083, 7.508, 25.053], [4.753, 9.322, 17.111], [5.997, 0.968, 21.188], [2.567, 1.04, 16.972], [3.266, 3.832, 19.326], [4.338, 8.694, 25.77], [0.68, 1.356, 18.982], [9.586, 1.104, 24.65], [9.273, 2.065, 18.89], [2.604, 2.003, 18.762], [7.732, -0.107, 20.774], [4.346, 5.066, 23.45], [7.846, 3.107, 22.558], [2.585, 1.108, 24.632], [6.22, 6.415, 19.589], [2.574, 6.601, 23.253], [8.088, 4.892, 19.546], [4.105, 0.518, 22.65], [0.528, 2.882, 14.952], [2.41, 8.264, 15.707], [2.589, 2.154, 22.854], [6.096, 4.08, 23.947], [1.909, 3.478, 17.338], [0.825, -0.23, 24.477], [6.076, 6.6, 23.248], [4.335, 6.253, 25.191], [0.293, -0.066, 15.159], [0.831, 8.69, 25.778], [6.037, 9.425, 19.707], [0.784, -0.052, 20.59], [7.825, 8.692, 25.778], [4.202, 8.441, 21.328], [2.595, 4.077, 23.948], [0.836, 6.249, 25.197], [9.507, 1.069, 20.87], [7.851, 5.064, 23.45], [0.854, 3.122, 22.433], [9.436, 9.19, 19.846], [5.717, 4.23, 17.809], [6.085, 9.172, 23.918], [2.335, 2.379, 15.454], [4.364, 5.792, 21.477], [0.571, 7.059, 15.153], [9.606, 7.375, 21.335], [6.11, 2.183, 22.849], [2.582, 7.503, 25.058], [7.507, 9.72, 12.178], [7.593, 0.948, 19.017], [6.156, 1.438, 16.707], [9.588, 6.596, 23.252], [9.579, 9.167, 23.932], [2.468, 7.118, 21.226], [9.246, 1.226, 16.88], [3.741, 5.874, 16.798], [6.287, 7.648, 15.198], [9.43, 8.401, 12.551], [0.859, 0.535, 22.588], [4.1, 6.868, 13.464], [5.987, -0.04, 17.944], [4.383, 7.499, 15.548], [6.494, 3.808, 20.317], [10.454, -0.01, 12.278], [9.441, 3.696, 15.855], [5.307, 10.025, 13.53], [2.367, 5.318, 17.82], [0.982, 8.072, 13.331], [2.591, 6.89, 12.559], [8.184, 6.626, 17.251], [2.427, 9.745, 19.371], [9.692, 5.604, 15.065], [0.964, 6.176, 17.019], [4.336, 3.133, 22.394], [1.562, 10.09, 13.528], [4.523, 0.975, 18.867], [8.914, 8.028, 18.115], [2.703, 6.433, 19.366], [7.709, 9.389, 17.362], [1.734, 5.869, 13.875], [7.816, 6.456, 14.984], [9.275, 8.252, 14.692], [3.045, 8.999, 12.355], [4.238, 3.295, 15.462], [6.397, 1.698, 12.742], [5.887, 3.282, 16.272], [10.277, 8.676, 17.031], [2.569, 9.502, 17.324], [9.172, 10.191, 15.854], [7.985, 5.821, 21.514]]}, "run_times": ["melt and quench of 2 cells with the learned potential PET-MAD, 64 runs (180 atoms): 2,372 to 5,645 s each on 4 vCPUs (AMD EPYC, Intel Xeon).", "r²SCAN relaxation, 128 runs (180 atoms): 135 to 1,018 s each on 16 vCPUs (AMD EPYC, Intel Xeon).", "HSE06 single point, 4 runs (180 atoms): 771 to 895 s each on 16 vCPUs (AMD EPYC)."]}